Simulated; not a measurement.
{"formula": "TbRh2B2C", "space_group": "I4/mmm", "property": "surface energy and work function", "of": {"face": "(1 1 2)", "termination": "B, with TbRh2C at 0.69 Å beneath it as cut"}, "method": {"name": "r²SCAN on a slab", "program": "our DFT code", "known_error": "In our r²SCAN tests, work functions were 0.2 eV too low on average and up to 0.7 (37 faces of 16 crystals), and five elements' mean surface energies within 21% of measurement; compounds' are untested."}, "notes": ["The surface stress is rough: in our test on one face of a metal, it went from 0.8 to 1.9 N/m with the mesh and the thickness.", "The cut breaks 12.9 Rh–B (2.18 Å), 12.9 Tb–Rh (3.20 Å), 6.4 Rh–Rh (2.67 Å), 6.4 Tb–C (2.67 Å) and 6.4 Tb–Tb (3.78 Å) bonds per nm², besides 19.3 Tb–B (3.06 to 3.66 Å) contacts, for the two new faces together.", "The slab is bare and stoichiometric. A learned potential (PET-OMat) chose its cut and starting positions, from which r²SCAN relaxed it. A reconstruction may have been missed, and no other thickness was tried.", "The remaining notes are on the crystal's structure and ground state.", "Tb is calculated as trivalent, with its 4f electrons held in the core, so their moment and levels are left out. Its PAW file is pslibrary's, regenerated with an added f projector that was set by agreement with VASP."], "structure": {"cell": {"a": 3.776, "c": 10.315}, "sites": [["Tb", "2a", 0, 0, 0], ["Rh", "4d", 0, 0.5, 0.25], ["B", "4e", 0, 0, 0.3553], ["C", "2b", 0, 0, 0.5]], "relaxed_in": "r²SCAN", "starting_structure": "a calculated one from the Materials Project", "slab": {"atoms": 30, "thickness_A": 11.9, "surface_cell": {"a": 5.34, "b": 5.81, "gamma": 90.0}}}, "values": {"surface_energy_J_per_m2": 1.72, "work_function_eV": 4.26, "tensile_surface_stress_averaged_over_directions_N_per_m": 1.3, "outer_atoms_move_out_from_slab_middle_A": {"B": -0.38}}, "ground_state": {"method": "r²SCAN", "program": "our DFT code", "energy_above_hull_meV_per_atom": 0, "magnetic_order_without_4f_moments": "none"}, "run_times": {"this_property": ["The learned potential PET-OMat, first guess at the structure, which DFT may not use (6 atoms): 9 s on 4 vCPUs (Intel Xeon).", "The learned potential PET-OMat, screening and relaxations of candidate slabs, 3 runs (at most 112 atoms): from 45 s (1 face) to 3.4 min (12 faces) on 16 vCPUs, summing to 5.2 min.", "Our DFT code, r²SCAN relaxation in a fixed cell, 4 runs (cell with vacuum): from 17 s (18 atoms, 100 k-points, 5 steps) to 93 s (48 atoms, 35 k-points, 6 steps) on 16 vCPUs, summing to 3.6 min.", "Our DFT code, r²SCAN single point, 5 runs: from 30 s (18 atoms, 225 k-points, cell with vacuum) to 69 s (48 atoms, 80 k-points, cell with vacuum) on 16 vCPUs, summing to 3.6 min.", "Our DFT code, r²SCAN single point, 3 runs (6 atoms): from 34 s (2,925 k-points) to 78 s (3,080 k-points) on 4 vCPUs, summing to 2.7 min.", "Together these used 3.5 vCPU-hours.", "These runs were for 4 cuts of its faces together."]}}